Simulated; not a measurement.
{"material": "amorphous Zr₀.₆Ge₀.₄O₂ on 3C-SiC", "family": "amorphous insulators on silicon, germanium and other cubic channels", "design": {"channel": "3C-SiC", "host": "Zr", "guest": "Ge", "share": 0.4, "nitrogen": 0}, "what": "one periodic stack of amorphous Zr₀.₆Ge₀.₄O₂ and 3C-SiC(001), with two interfaces", "formula": "Zr17C60Ge11O76Si70", "method": "A stack is periodic, with two abrupt interfaces on 3C-SiC(001), and has no native oxide, interlayer, hydrogen or fixed charge. Both of the channel's faces end in Si. The insulator has just enough extra anions to take the electrons of the faces' cut bonds. The insulator was melted and quenched between the faces by the learned potential PET-MAD, with every mass set to 25 u, under restraints that keep the channel whole, its back bonds free of anions, the anions apart and the film unpolarised. Then r²SCAN relaxed it for up to about eight steps at one k-point, with the channel's inner planes held, and lined up the two sides by the potentials at their atoms. The insulator's edges are medians over 6 cells of the glass alone, which PET-MAD quenched and r²SCAN relaxed. They are from PBE0 with 1/ε∞ of exact exchange, in one snapshot of PET-MAD's zero-point and 300 K vibrations. The channel's edges are HSE06's at r²SCAN's lattice, with the valence edge raised as spin–orbit coupling raises r²SCAN's. The code is our DFT code, but for the channel's lattice and spin–orbit shift and the glass's ε∞, which are VASP's.", "check_against_measurements": {"summary": "This method failed its check, against internal photoemission from one group on 12 channels and photoemission from seven groups on silicon. Between channels, a change in the insulator's conduction edge over the channel's valence edge was 0.68 eV off (root mean square), where 0.5 was allowed and predicting no change gives 0.70. A change of insulator was 0.69 eV off for electrons, against 0.64, and 0.87 for holes, against 0.92. Without silica, both were about twice as far off as predicting no change. Against internal photoemission, the conduction edges of insulators other than silica lay 0.5 eV too low on silicon, on average, and 0.5 eV too high on germanium. Barriers for holes were 0.7 eV too high on average, and Al₂O₃'s and HfO₂'s on silicon 0.9 to 2.3 eV too high. Nine of the alloy channels weren't compared, SiGe among them. The channel's gap, which the barrier for electrons subtracts, is unchecked, as are the density, the permittivity and the bonds.", "properties": {}}, "caveats": ["The potential feels no long-range field, and it sets where the ions near the interface end up, and so the interface's dipole. Melting eight pairs again in r²SCAN moved their mean barriers by up to 0.7 eV, and the standard errors leave that out.", "A stack has a gap if r²SCAN gives it over 0.3 eV at its one k-point. The others are averaged in, and the mean is unsound if they are the majority.", "By our own rule, a cell is partly crystallised if its cations' strongest Bragg peak is over half a perfect crystal's. Glassy ones have 0.15 to 0.4 of it, and some lie between.", "The hybrid's gaps of these glasses can miss those of real films by about 2 eV either way. Silica's is 9.9 eV against a measured 8.9 (Afanas'ev and Stesmans, 2000)."], "this_stack": {"electron_barrier_ev": 1.533, "hole_barrier_ev": 2.367, "r2scan_gap_at_one_k_point_ev": 2.37}, "mean_of_all_stacks": {"electron_barrier_ev": 1.628, "hole_barrier_ev": 2.273, "percent_with_a_gap": 100.0}, "partly_crystallised": false, "strongest_bragg_peak_of_the_cations": 0.287, "mean_atom_of_the_channel_faces": {"bonds_to_insulator_anions": 2.0, "bonds_to_insulator_cations": 0.0, "bonds_along_the_face": 0.0, "share_with_under_four_bonds": 0.0}, "largest_force_left_ev_angstrom": 0.128, "quench_ps": 13.8, "structure_from_learned_potential": {"lattice_angstrom": [[8.708, 4.354, 0.0], [-4.354, 8.708, 0.0], [0.0, 0.0, 32.193]], "sites_fractional": [["Si", 0.0167, 0.0072, 0.4017], ["Si", 0.3026, 0.1013, 0.4037], ["Si", 0.1661, 0.3926, 0.4125], ["Si", 0.52, 0.5103, 0.4069], ["Si", 0.3728, 0.7857, 0.4065], ["Si", 0.7269, 0.9218, 0.4094], ["Si", 0.593, 0.2003, 0.4021], ["Si", 0.8775, 0.2941, 0.4006], ["Si", 0.8059, 0.6031, 0.4024], ["Si", 0.088, 0.6981, 0.4026], ["C", 0.2456, 0.2564, 0.3747], ["C", 0.3509, 0.9456, 0.373], ["C", 0.4476, 0.6494, 0.3724], ["C", 0.5482, 0.3555, 0.3717], ["C", 0.6514, 0.0488, 0.3716], ["C", 0.7496, 0.7604, 0.3742], ["C", 0.8455, 0.4507, 0.3693], ["C", 0.9489, 0.1505, 0.3693], ["C", 0.0509, 0.851, 0.3699], ["C", 0.1462, 0.5432, 0.3739], ["Si", 0.1002, 0.203, 0.3377], ["Si", 0.2017, 0.8992, 0.3372], ["Si", 0.2987, 0.5954, 0.339], ["Si", 0.3968, 0.3044, 0.3392], ["Si", 0.501, 0.9962, 0.3385], ["Si", 0.5985, 0.7044, 0.3392], ["Si", 0.6964, 0.4009, 0.3368], ["Si", 0.7992, 0.0986, 0.3367], ["Si", 0.8989, 0.8028, 0.3377], ["Si", 0.9991, 0.4975, 0.3376], ["C", 0.15, 0.05, 0.3043], ["C", 0.45, 0.15, 0.3043], ["C", 0.35, 0.45, 0.3043], ["C", 0.65, 0.55, 0.3043], ["C", 0.55, 0.85, 0.3043], ["C", 0.85, 0.95, 0.3043], ["C", 0.75, 0.25, 0.3043], ["C", 0.05, 0.35, 0.3043], ["C", 0.95, 0.65, 0.3043], ["C", 0.25, 0.75, 0.3043], ["Si", 0.0, 0.0, 0.2705], ["Si", 0.3, 0.1, 0.2705], ["Si", 0.2, 0.4, 0.2705], ["Si", 0.5, 0.5, 0.2705], ["Si", 0.4, 0.8, 0.2705], ["Si", 0.7, 0.9, 0.2705], ["Si", 0.6, 0.2, 0.2705], ["Si", 0.9, 0.3, 0.2705], ["Si", 0.8, 0.6, 0.2705], ["Si", 0.1, 0.7, 0.2705], ["C", 0.25, 0.25, 0.2367], ["C", 0.35, 0.95, 0.2367], ["C", 0.45, 0.65, 0.2367], ["C", 0.55, 0.35, 0.2367], ["C", 0.65, 0.05, 0.2367], ["C", 0.75, 0.75, 0.2367], ["C", 0.85, 0.45, 0.2367], ["C", 0.95, 0.15, 0.2367], ["C", 0.05, 0.85, 0.2367], ["C", 0.15, 0.55, 0.2367], ["Si", 0.1, 0.2, 0.2029], ["Si", 0.2, 0.9, 0.2029], ["Si", 0.3, 0.6, 0.2029], ["Si", 0.4, 0.3, 0.2029], ["Si", 0.5, 1.0, 0.2029], ["Si", 0.6, 0.7, 0.2029], ["Si", 0.7, 0.4, 0.2029], ["Si", 0.8, 0.1, 0.2029], ["Si", 0.9, 0.8, 0.2029], ["Si", 1.0, 0.5, 0.2029], ["C", 0.15, 0.05, 0.1691], ["C", 0.45, 0.15, 0.1691], ["C", 0.35, 0.45, 0.1691], ["C", 0.65, 0.55, 0.1691], ["C", 0.55, 0.85, 0.1691], ["C", 0.85, 0.95, 0.1691], ["C", 0.75, 0.25, 0.1691], ["C", 0.05, 0.35, 0.1691], ["C", 0.95, 0.65, 0.1691], ["C", 0.25, 0.75, 0.1691], ["Si", 0.0, 0.0, 0.1353], ["Si", 0.3, 0.1, 0.1353], ["Si", 0.2, 0.4, 0.1353], ["Si", 0.5, 0.5, 0.1353], ["Si", 0.4, 0.8, 0.1353], ["Si", 0.7, 0.9, 0.1353], ["Si", 0.6, 0.2, 0.1353], ["Si", 0.9, 0.3, 0.1353], ["Si", 0.8, 0.6, 0.1353], ["Si", 0.1, 0.7, 0.1353], ["C", 0.25, 0.25, 0.1014], ["C", 0.35, 0.95, 0.1014], ["C", 0.45, 0.65, 0.1014], ["C", 0.55, 0.35, 0.1014], ["C", 0.65, 0.05, 0.1014], ["C", 0.75, 0.75, 0.1014], ["C", 0.85, 0.45, 0.1014], ["C", 0.95, 0.15, 0.1014], ["C", 0.05, 0.85, 0.1014], ["C", 0.15, 0.55, 0.1014], ["Si", 0.1014, 0.2028, 0.0675], ["Si", 0.1986, 0.8975, 0.0672], ["Si", 0.2959, 0.5962, 0.0651], ["Si", 0.4008, 0.2972, 0.0672], ["Si", 0.5016, 0.9969, 0.0678], ["Si", 0.6001, 0.6987, 0.0673], ["Si", 0.6998, 0.4013, 0.0673], ["Si", 0.7985, 0.1032, 0.0678], ["Si", 0.8991, 0.8033, 0.0674], ["Si", 0.0038, 0.5038, 0.0654], ["C", 0.1506, 0.0508, 0.0354], ["C", 0.4534, 0.1446, 0.034], ["C", 0.3501, 0.4427, 0.0315], ["C", 0.6501, 0.5501, 0.0328], ["C", 0.55, 0.8472, 0.0333], ["C", 0.8474, 0.9558, 0.0341], ["C", 0.7503, 0.253, 0.0334], ["C", 0.0562, 0.3523, 0.031], ["C", 0.9496, 0.6578, 0.032], ["C", 0.2431, 0.747, 0.0301], ["Si", 0.9952, 0.0212, 0.0022], ["Si", 0.3058, 0.0806, 0.0019], ["Si", 0.2157, 0.368, 0.9938], ["Si", 0.5007, 0.496, 0.9994], ["Si", 0.4012, 0.7916, 0.9998], ["Si", 0.6998, 0.9017, 0.0003], ["Si", 0.6009, 0.1987, 0.0003], ["Si", 0.8994, 0.3085, 0.0002], ["Si", 0.7996, 0.6047, 0.9998], ["Si", 0.0799, 0.7331, 0.9936], ["O", 0.0094, 0.3399, 0.4278], ["O", 0.3561, 0.6777, 0.5283], ["O", 0.8453, 0.5894, 0.7843], ["Zr", 0.271, 0.15, 0.71], ["Zr", 0.827, 0.0327, 0.5065], ["Zr", 0.4575, 0.7446, 0.5792], ["O", 0.9991, 0.5031, 0.6176], ["O", 0.87, 0.9456, 0.6548], ["O", 0.7541, 0.3421, 0.8434], ["O", 0.4934, 0.3639, 0.5242], ["O", 0.9758, 0.2863, 0.5643], ["O", 0.4224, 0.4852, 0.4453], ["O", 0.554, 0.8684, 0.6405], ["O", 0.7953, 0.8338, 0.8199], ["O", 0.5817, 0.6035, 0.6008], ["O", 0.32, 0.9888, 0.7494], ["Zr", 0.1518, 0.3114, 0.6005], ["Ge", 0.9129, 0.2677, 0.8543], ["O", 0.063, 0.6593, 0.9498], ["O", 0.4522, 0.6452, 0.9755], ["O", 0.6102, 0.4741, 0.7351], ["Zr", 0.7061, 0.8863, 0.6823], ["O", 0.5419, 0.5389, 0.8179], ["Ge", 0.0458, 0.9652, 0.6421], ["O", 0.3464, 0.7226, 0.7687], ["Ge", 0.5806, 0.6265, 0.71], ["O", 0.4484, 0.1542, 0.4256], ["O", 0.9079, 0.0423, 0.7674], ["Ge", 0.5203, 0.8903, 0.4873], ["O", 0.5884, 0.1423, 0.6032], ["Zr", 0.4682, 0.1447, 0.5455], ["O", 0.6594, 0.9585, 0.4558], ["O", 0.7384, 0.2427, 0.4255], ["O", 0.8704, 0.0904, 0.855], ["Zr", 0.76, 0.536, 0.6211], ["O", 0.2769, 0.6487, 0.6106], ["Zr", 0.1838, 0.805, 0.7367], ["O", 0.2604, 0.2142, 0.9753], ["O", 0.6688, 0.5562, 0.4269], ["Zr", 0.3831, 0.6509, 0.8284], ["O", 0.6703, 0.1835, 0.52], ["O", 0.6694, 0.5745, 0.5168], ["Ge", 0.8002, 0.0094, 0.8115], ["O", 0.0536, 0.7792, 0.7812], ["O", 0.0339, 0.1455, 0.6284], ["Zr", 0.7086, 0.4534, 0.7952], ["Ge", 0.9569, 0.216, 0.7612], ["O", 0.823, 0.3858, 0.4888], ["O", 0.7364, 0.3799, 0.576], ["Zr", 0.097, 0.5283, 0.9032], ["O", 0.7387, 0.3411, 0.6552], ["O", 0.9799, 0.6409, 0.8611], ["O", 0.9464, 0.1622, 0.9763], ["O", 0.8815, 0.9634, 0.4282], ["Zr", 0.8226, 0.1951, 0.6003], ["O", 0.0821, 0.8448, 0.6043], ["O", 0.2481, 0.3954, 0.6516], ["O", 0.6374, 0.0706, 0.695], ["O", 0.6507, 0.0503, 0.9764], ["O", 0.3544, 0.9389, 0.9761], ["O", 0.5518, 0.3468, 0.9761], ["O", 0.0107, 0.2903, 0.8075], ["O", 0.3374, 0.0955, 0.6539], ["Zr", 0.6391, 0.2728, 0.7059], ["Zr", 0.0127, 0.3549, 0.5047], ["O", 0.1643, 0.6566, 0.695], ["O", 0.8431, 0.6874, 0.5828], ["O", 0.9783, 0.5845, 0.5235], ["O", 0.2078, 0.447, 0.9511], ["Ge", 0.816, 0.6747, 0.5273], ["O", 0.2246, 0.7439, 0.4284], ["O", 0.8495, 0.4556, 0.976], ["O", 0.1578, 0.0521, 0.4268], ["Ge", 0.2737, 0.5702, 0.6608], ["Ge", 0.6814, 0.3856, 0.5228], ["O", 0.2952, 0.2185, 0.5687], ["O", 0.8564, 0.8268, 0.5027], ["O", 0.7217, 0.66, 0.6756], ["O", 0.5988, 0.7912, 0.7347], ["O", 0.0876, 0.2318, 0.7253], ["O", 0.1941, 0.4131, 0.4636], ["O", 0.2551, 0.5667, 0.8655], ["O", 0.1829, 0.4534, 0.5479], ["O", 0.0431, 0.8893, 0.9756], ["Zr", 0.3437, 0.4935, 0.5051], ["O", 0.4512, 0.8418, 0.8352], ["O", 0.4728, 0.7845, 0.4461], ["Zr", 0.4863, 0.9088, 0.7799], ["O", 0.8413, 0.0327, 0.568], ["O", 0.7921, 0.2934, 0.7504], ["Ge", 0.4735, 0.0263, 0.6274], ["O", 0.4372, 0.6123, 0.6797], ["O", 0.4028, 0.9582, 0.5811], ["Ge", 0.9284, 0.7116, 0.8156], ["O", 0.6333, 0.0449, 0.7931], ["O", 0.1331, 0.954, 0.6906], ["O", 0.7494, 0.7537, 0.9763], ["O", 0.98, 0.1508, 0.4921], ["O", 0.4366, 0.2589, 0.7193], ["O", 0.4119, 0.0267, 0.4977], ["Zr", 0.0692, 0.6449, 0.581], ["O", 0.5914, 0.8341, 0.5332], ["O", 0.9477, 0.6481, 0.4274], ["O", 0.0025, 0.3448, 0.8929]]}, "structure_after_r2scan": {"lattice_angstrom": [[8.708, 4.354, 0.0], [-4.354, 8.708, 0.0], [0.0, 0.0, 32.193]], "sites_fractional": [["Si", 0.0184, 0.0067, 0.402], ["Si", 0.3041, 0.1, 0.4039], ["Si", 0.1691, 0.3901, 0.4122], ["Si", 0.5233, 0.5089, 0.4067], ["Si", 0.3733, 0.7843, 0.4067], ["Si", 0.7292, 0.9203, 0.409], ["Si", 0.5949, 0.1997, 0.4026], ["Si", 0.8796, 0.2941, 0.4013], ["Si", 0.8073, 0.6026, 0.4028], ["Si", 0.0891, 0.6971, 0.403], ["C", 0.2469, 0.2553, 0.3749], ["C", 0.3518, 0.9446, 0.3733], ["C", 0.4487, 0.6483, 0.3728], ["C", 0.55, 0.3542, 0.372], ["C", 0.6526, 0.0483, 0.3721], ["C", 0.7508, 0.7597, 0.3744], ["C", 0.8467, 0.4501, 0.3699], ["C", 0.9498, 0.1502, 0.3699], ["C", 0.0515, 0.8503, 0.3703], ["C", 0.1471, 0.5421, 0.3743], ["Si", 0.1004, 0.2028, 0.3378], ["Si", 0.202, 0.8988, 0.3374], ["Si", 0.2993, 0.5953, 0.339], ["Si", 0.398, 0.304, 0.3392], ["Si", 0.5015, 0.9962, 0.3387], ["Si", 0.5989, 0.7039, 0.3392], ["Si", 0.6977, 0.4008, 0.3369], ["Si", 0.8002, 0.0988, 0.3369], ["Si", 0.8997, 0.8029, 0.3377], ["Si", 0.9996, 0.4971, 0.3378], ["C", 0.15, 0.05, 0.3043], ["C", 0.45, 0.15, 0.3043], ["C", 0.35, 0.45, 0.3043], ["C", 0.65, 0.55, 0.3043], ["C", 0.55, 0.85, 0.3043], ["C", 0.85, 0.95, 0.3043], ["C", 0.75, 0.25, 0.3043], ["C", 0.05, 0.35, 0.3043], ["C", 0.95, 0.65, 0.3043], ["C", 0.25, 0.75, 0.3043], ["Si", 0.0, 0.0, 0.2705], ["Si", 0.3, 0.1, 0.2705], ["Si", 0.2, 0.4, 0.2705], ["Si", 0.5, 0.5, 0.2705], ["Si", 0.4, 0.8, 0.2705], ["Si", 0.7, 0.9, 0.2705], ["Si", 0.6, 0.2, 0.2705], ["Si", 0.9, 0.3, 0.2705], ["Si", 0.8, 0.6, 0.2705], ["Si", 0.1, 0.7, 0.2705], ["C", 0.25, 0.25, 0.2367], ["C", 0.35, 0.95, 0.2367], ["C", 0.45, 0.65, 0.2367], ["C", 0.55, 0.35, 0.2367], ["C", 0.65, 0.05, 0.2367], ["C", 0.75, 0.75, 0.2367], ["C", 0.85, 0.45, 0.2367], ["C", 0.95, 0.15, 0.2367], ["C", 0.05, 0.85, 0.2367], ["C", 0.15, 0.55, 0.2367], ["Si", 0.1, 0.2, 0.2029], ["Si", 0.2, 0.9, 0.2029], ["Si", 0.3, 0.6, 0.2029], ["Si", 0.4, 0.3, 0.2029], ["Si", 0.5, 1.0, 0.2029], ["Si", 0.6, 0.7, 0.2029], ["Si", 0.7, 0.4, 0.2029], ["Si", 0.8, 0.1, 0.2029], ["Si", 0.9, 0.8, 0.2029], ["Si", 1.0, 0.5, 0.2029], ["C", 0.15, 0.05, 0.1691], ["C", 0.45, 0.15, 0.1691], ["C", 0.35, 0.45, 0.1691], ["C", 0.65, 0.55, 0.1691], ["C", 0.55, 0.85, 0.1691], ["C", 0.85, 0.95, 0.1691], ["C", 0.75, 0.25, 0.1691], ["C", 0.05, 0.35, 0.1691], ["C", 0.95, 0.65, 0.1691], ["C", 0.25, 0.75, 0.1691], ["Si", 0.0, 0.0, 0.1353], ["Si", 0.3, 0.1, 0.1353], ["Si", 0.2, 0.4, 0.1353], ["Si", 0.5, 0.5, 0.1353], ["Si", 0.4, 0.8, 0.1353], ["Si", 0.7, 0.9, 0.1353], ["Si", 0.6, 0.2, 0.1353], ["Si", 0.9, 0.3, 0.1353], ["Si", 0.8, 0.6, 0.1353], ["Si", 0.1, 0.7, 0.1353], ["C", 0.25, 0.25, 0.1014], ["C", 0.35, 0.95, 0.1014], ["C", 0.45, 0.65, 0.1014], ["C", 0.55, 0.35, 0.1014], ["C", 0.65, 0.05, 0.1014], ["C", 0.75, 0.75, 0.1014], ["C", 0.85, 0.45, 0.1014], ["C", 0.95, 0.15, 0.1014], ["C", 0.05, 0.85, 0.1014], ["C", 0.15, 0.55, 0.1014], ["Si", 0.1015, 0.2023, 0.0676], ["Si", 0.1983, 0.8972, 0.0674], ["Si", 0.2964, 0.5964, 0.0657], ["Si", 0.4011, 0.2969, 0.0676], ["Si", 0.5016, 0.9972, 0.068], ["Si", 0.6002, 0.6988, 0.0675], ["Si", 0.6999, 0.4011, 0.0675], ["Si", 0.7985, 0.1027, 0.0679], ["Si", 0.8994, 0.8027, 0.0674], ["Si", 0.0037, 0.5033, 0.0657], ["C", 0.1501, 0.0501, 0.0359], ["C", 0.4529, 0.1448, 0.0348], ["C", 0.3509, 0.4427, 0.0331], ["C", 0.6501, 0.5498, 0.0335], ["C", 0.5498, 0.8476, 0.0341], ["C", 0.8474, 0.955, 0.0347], ["C", 0.7504, 0.2526, 0.034], ["C", 0.0566, 0.3524, 0.0315], ["C", 0.9501, 0.6566, 0.0324], ["C", 0.2428, 0.7466, 0.0309], ["Si", 0.9952, 0.0191, 0.003], ["Si", 0.3051, 0.0812, 0.003], ["Si", 0.2183, 0.3685, 0.9962], ["Si", 0.5001, 0.4957, 0.0008], ["Si", 0.4007, 0.7922, 0.0012], ["Si", 0.6995, 0.9016, 0.0013], ["Si", 0.6004, 0.1985, 0.0014], ["Si", 0.8998, 0.3075, 0.0011], ["Si", 0.7994, 0.6041, 0.0007], ["Si", 0.0813, 0.731, 0.9946], ["O", 0.0124, 0.3388, 0.4289], ["O", 0.3658, 0.6659, 0.5297], ["O", 0.8535, 0.5977, 0.7835], ["Zr", 0.2987, 0.1467, 0.7111], ["Zr", 0.8353, 0.0243, 0.5038], ["Zr", 0.4766, 0.7328, 0.5779], ["O", 0.0284, 0.4942, 0.6173], ["O", 0.8882, 0.9505, 0.6523], ["O", 0.7866, 0.3566, 0.846], ["O", 0.5054, 0.3585, 0.5259], ["O", 0.9934, 0.2766, 0.5649], ["O", 0.4296, 0.4797, 0.4458], ["O", 0.576, 0.859, 0.6417], ["O", 0.8343, 0.8341, 0.8274], ["O", 0.601, 0.5956, 0.603], ["O", 0.3423, 0.983, 0.7498], ["Zr", 0.1683, 0.3079, 0.6012], ["Ge", 0.9402, 0.2722, 0.8566], ["O", 0.0692, 0.6566, 0.9505], ["O", 0.4524, 0.6459, 0.9779], ["O", 0.6384, 0.4628, 0.7341], ["Zr", 0.7318, 0.8744, 0.6812], ["O", 0.5558, 0.521, 0.8165], ["Ge", 0.0675, 0.9575, 0.6419], ["O", 0.372, 0.7177, 0.7669], ["Ge", 0.6053, 0.6153, 0.7094], ["O", 0.4504, 0.1516, 0.4264], ["O", 0.9429, 0.0369, 0.7721], ["Ge", 0.5234, 0.8872, 0.4869], ["O", 0.6068, 0.1288, 0.6036], ["Zr", 0.4834, 0.1373, 0.5465], ["O", 0.664, 0.9508, 0.4563], ["O", 0.7402, 0.2424, 0.4265], ["O", 0.8882, 0.0975, 0.8576], ["Zr", 0.7791, 0.5238, 0.6202], ["O", 0.2985, 0.6343, 0.611], ["Zr", 0.2069, 0.7989, 0.7363], ["O", 0.2592, 0.2151, 0.977], ["O", 0.671, 0.5559, 0.4278], ["Zr", 0.4041, 0.643, 0.8267], ["O", 0.6788, 0.1753, 0.519], ["O", 0.6837, 0.5671, 0.5202], ["Ge", 0.8286, 0.006, 0.8145], ["O", 0.0819, 0.7671, 0.7821], ["O", 0.0598, 0.1368, 0.6281], ["Zr", 0.7304, 0.4488, 0.7954], ["Ge", 0.9861, 0.2107, 0.764], ["O", 0.835, 0.38, 0.4908], ["O", 0.7501, 0.3649, 0.577], ["Zr", 0.1226, 0.5295, 0.905], ["O", 0.7636, 0.3265, 0.656], ["O", 0.0047, 0.6189, 0.8587], ["O", 0.9465, 0.1607, 0.9779], ["O", 0.8834, 0.9635, 0.4293], ["Zr", 0.8454, 0.1803, 0.6009], ["O", 0.1019, 0.8314, 0.6057], ["O", 0.2673, 0.383, 0.6543], ["O", 0.6658, 0.0535, 0.7003], ["O", 0.6498, 0.05, 0.9779], ["O", 0.3534, 0.939, 0.9778], ["O", 0.5508, 0.3465, 0.9779], ["O", 0.0388, 0.2902, 0.8098], ["O", 0.3655, 0.0816, 0.6569], ["Zr", 0.6686, 0.2582, 0.7074], ["Zr", 0.0253, 0.3449, 0.5039], ["O", 0.188, 0.6473, 0.6957], ["O", 0.865, 0.6735, 0.5826], ["O", 0.9975, 0.5763, 0.5226], ["O", 0.2238, 0.4526, 0.9542], ["Ge", 0.8353, 0.6641, 0.5266], ["O", 0.2253, 0.7421, 0.429], ["O", 0.8496, 0.4547, 0.9775], ["O", 0.1596, 0.051, 0.4273], ["Ge", 0.2952, 0.5586, 0.6614], ["Ge", 0.6931, 0.3765, 0.5239], ["O", 0.3198, 0.2136, 0.5732], ["O", 0.8691, 0.8191, 0.5035], ["O", 0.7476, 0.6486, 0.6753], ["O", 0.6267, 0.7782, 0.7348], ["O", 0.1162, 0.2278, 0.7283], ["O", 0.2027, 0.4036, 0.4638], ["O", 0.2875, 0.5785, 0.8707], ["O", 0.198, 0.4409, 0.5476], ["O", 0.0424, 0.8864, 0.9768], ["Zr", 0.3555, 0.484, 0.5043], ["O", 0.4849, 0.8277, 0.8329], ["O", 0.4706, 0.7817, 0.4471], ["Zr", 0.514, 0.9011, 0.778], ["O", 0.8538, 0.026, 0.5657], ["O", 0.8186, 0.2831, 0.7531], ["Ge", 0.4922, 0.0127, 0.6271], ["O", 0.4586, 0.6011, 0.6807], ["O", 0.4164, 0.9429, 0.5824], ["Ge", 0.9528, 0.7045, 0.8156], ["O", 0.6626, 0.0312, 0.7943], ["O", 0.1496, 0.9462, 0.6909], ["O", 0.7489, 0.7534, 0.9778], ["O", 0.9903, 0.1426, 0.4929], ["O", 0.4669, 0.2478, 0.7226], ["O", 0.4163, 0.0215, 0.4999], ["Zr", 0.0924, 0.6361, 0.5797], ["O", 0.5999, 0.8299, 0.5321], ["O", 0.9486, 0.6481, 0.428], ["O", 0.0332, 0.341, 0.896]]}, "definitions": "The barrier for holes is the channel's valence edge less the insulator's, and that for electrons is the insulator's conduction edge less the channel's. By our own rule, the glass's valence edge passes over one filled level for every 20 anions, which in oxides usually puts it 0.2 to 0.7 eV under the highest, and with nitrogen can put it further. Its conduction edge passes over up to as many empty levels that are spread over fewer than ten atoms.", "run_times": ["r²SCAN and HSE06 on the channel's crystal in our DFT code (8 atoms): 9 s on 16 vCPUs (AMD EPYC).", "melt, quench and vibrations of the glass with PET-MAD, 6 runs (105 atoms): 1,960 to 2,184 s each on 4 vCPUs (AMD EPYC).", "r²SCAN relaxation of the glass in our DFT code, 6 runs (105 atoms): 187 to 581 s each on 16 vCPUs (AMD EPYC, Intel Xeon).", "levels of the glass in our DFT code, once with HSE06 and twice with dielectric-dependent PBE0, 6 runs (105 atoms): 316 to 490 s each on 16 vCPUs (AMD EPYC).", "melt and quench of the insulator on the channel with PET-MAD, 10 runs (234 atoms): 622 to 1,656 s each on 16 vCPUs (AMD EPYC, Intel Xeon).", "r²SCAN relaxation of the stack in our DFT code, 10 runs (234 atoms): 103 to 192 s each on 16 vCPUs (AMD EPYC)."]}